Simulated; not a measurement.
{"title": "Si₃H₈(g) + H* → SiH₃* + Si₂H₆(g), at a surface Si atom on H-covered Si(111)", "sort": "exchange with a surface group", "process": "epitaxy on Si from the vapour, or its doping, pretreatment or contamination", "equation": "Si₃H₈(g) + H* → SiH₃* + Si₂H₆(g)", "surface": "H-covered Si(111): unreconstructed. Each dangling bond bears H. The site is a surface Si atom. In the equation, * marks a group on the surface.", "molecules": ["trisilane"], "series": [{"series": "exchange with a surface group, as the face changes (reaction: Si₃H₈(g) + H* → SiH₃* + Si₂H₆(g); crystal: Si; cover of the other sites: H)", "what_changes": "the face", "here": "(111), at a surface Si atom"}, {"series": "exchange with a surface group, as the reaction changes (crystal: Si; face: (111); cover of the other sites: H; at a surface Si atom)", "what_changes": "the reaction", "here": "Si₃H₈(g) + H* → SiH₃* + Si₂H₆(g)"}, {"series": "exchange with a surface group, as the crystal changes (reaction: Si₃H₈(g) + H* → SiH₃* + Si₂H₆(g); face: (111); cover of the other sites: H)", "what_changes": "the crystal", "here": "Si, at a surface Si atom"}], "method": {"slab": "The slab has 8 atomic layers, and was built at the bulk's r²SCAN+rVV10 lattice constants. Its lowest two layers are held, as is the underside's ending of H. The top's reconstruction and cover were chosen, and weren't tested against others. For this record DFT relaxed all but the 27 held atoms of the slab's 90 (Si₇₂H₁₈), in a periodic cell of 11.53 by 11.53 Å at 120° (1.15 nm²) that is 32.5 Å high.", "dft": "Plane-wave PAW DFT in our DFT code, with a cutoff of 510 eV (around which the plane waves fade out), a 2×2 mesh of k-points shifted from Γ by 0.5 and 0.5 of a step, Gaussian smearing of 0.02 eV and a dipole correction. Each gas is one molecule in a box, at the same cutoff. Structures were converged on r²SCAN+rVV10's own forces, to 0.03 eV/Å unless a doubt says otherwise, by our optimiser, in which a learned potential only chooses the next point. Each energy is then a single point with a search for lower electronic states, magnetic ones included. The values in HSE06-D3(BJ), rev-vdW-DF2, RPBE and ωB97M-V are such single points on r²SCAN+rVV10's structures, and not those methods' own minima or saddles. RPBE has no dispersion term, so can put a state that dispersion binds, as it does a large adsorbed molecule, far too high.", "search": "Paths were searched with the potential PET-MAD (PET-MAD-S 1.6, learned from r²SCAN without spin), with D3(BJ) added. From 2 choices of reacting atoms it relaxed 112 poses with the bonds half made, tried to climb from 16 of them to saddles, and drove the bonds from 10 other starts, and found 10 paths, repeats included. The choices were of these sorts: the two bonds swap partners; the molecule's Si atom gives one of its own H atoms to the leaving group, and takes the surface's. 3 of the lowest paths were then tried in DFT. The record gives one that runs downhill from the gas if there is one, and otherwise the lowest, preferring those without side reactions. Each saddle has a negative curvature in DFT, and was followed down on both sides. A lower path, or another reaction altogether, may exist. Any barrier between the gas and the path's start wasn't searched for in DFT.", "clusters": "A value “on a cluster” is the slab's in ωB97M-V, plus the named method's less ωB97M-V's on H18Si7, which is cut from each structure around the reacting atoms, with H on its 9 cut bonds. A gas is its own cluster. Those runs are our DFT code's, all-electron and scalar-relativistic, with the functionals in x2c-TZVPPall with added diffuse functions, and with no counterpoise correction. CCSD(T) is on restricted Hartree–Fock orbitals, with a frozen core and frozen natural orbitals, in x2c-TZVPPall, and MP2 adds the step to x2c-QZVPPall with diffuse functions, without extrapolating. Whatever the cluster leaves out, such as most of a molecule's binding by dispersion, stays the hybrid's. As a test of the cut, the change from r²SCAN+rVV10 to ωB97M-V in the barrier differs by 0.00 eV between cluster and slab, or 0% of that value.", "zero_point_terms": "They are harmonic, from the vibrations of 16 atoms at and around the reacting bonds, with all the others held. Each is for r²SCAN+rVV10's own states, and needn't suit a method whose value is between others.", "warnings": "The optimiser's points go through the program's interface for dynamics, which can warn of a trajectory's energy whenever the search jumps to an unrelated structure. A real change of electronic state at a given structure shows against its single point, and is then listed as a doubt."}, "known_errors": ["This sort of step hasn't been checked against measurements. Where 17 of our saddles' energies from the gas were set against experiments, mostly for small molecules on silicon and metals, r²SCAN+rVV10 was off by 0.38 eV on average (70% of their mean size), and too low in 16. On the same structures the error was 0.30 eV (55%) in rev-vdW-DF2, 0.28 eV (51%) in RPBE.", "In 94 random steps of this kind, a second search with two to four times the tries found a path more than 0.1 eV lower, or one with no barrier, in 6, where barriers averaged 1.0 eV. Six slower ones hadn't ended, and neither search can find a mechanism that wasn't among its routes.", "On our structures, mostly of non-metals, VASP's single points repeated 133 of r²SCAN+rVV10's barriers to 0.008 eV on average (1% of their mean size), and 159 reaction energies to 0.012 eV (1%). A finer k-mesh moved such values by under 0.01 eV on average (under 1%), and by 0.17 eV at most.", "Energies are electronic ones, extrapolated to no smearing, with no zero-point, thermal or entropy terms and no spin–orbit coupling. They hold for this slab and coverage, and the slab's size wasn't varied for this case."], "doubts": ["Some of these results are doubtful; see the notes after them."], "reacting_bonds": {"site_and_mechanism": "the molecule's Si atom gives one of its own H atoms to the leaving group, and takes the surface's", "bonds_to_form": ["Si92–Si5", "Si92–H89", "H93–Si91"], "bonds_to_break": ["Si92–Si91", "Si92–H93", "Si5–H89"]}, "outcome": "One saddle was found on the path.", "values": [{"quantity": "barrier", "definition": "The energy of the saddle less that of the adsorbed complex. The path itself starts 0.05 eV above the latter, and no barrier between those two was calculated.", "eV": {"r²SCAN+rVV10": 1.82, "CCSD(T) on a cluster": 1.9, "HSE06-D3(BJ)": 1.75, "rev-vdW-DF2": 1.69, "RPBE": 1.86, "ωB97M-V": 1.78}, "agreement": "The slab's 4 methods with dispersion span 0.13 eV, or 7% of r²SCAN+rVV10's value.", "zero_point_term_to_add_eV": {"r²SCAN+rVV10": -0.05}}, {"quantity": "saddle's energy from the gas", "definition": "The energy of the saddle less that of the reactants apart. It's negative where the saddle lies below the gas's level.", "eV": {"r²SCAN+rVV10": 1.55, "CCSD(T) on a cluster": 1.51, "HSE06-D3(BJ)": 1.28, "rev-vdW-DF2": 1.36, "RPBE": 2.06, "ωB97M-V": 1.38}, "agreement": "The slab's 4 methods with dispersion agree on the sign, and span 0.27 eV, or 17% of r²SCAN+rVV10's value. RPBE, without dispersion, has the same sign as r²SCAN+rVV10.", "zero_point_term_to_add_eV": {"r²SCAN+rVV10": -0.03}}, {"quantity": "reverse barrier", "definition": "The energy of the saddle less that of the path's end. In RPBE, another of the path's saddles or minima gives a larger value, which is the one given.", "eV": {"r²SCAN+rVV10": 2.03, "CCSD(T) on a cluster": 2.13, "HSE06-D3(BJ)": 2.0, "rev-vdW-DF2": 1.89, "RPBE": 1.94, "ωB97M-V": 2.01}, "agreement": "The slab's 4 methods with dispersion span 0.14 eV, or 7% of r²SCAN+rVV10's value.", "zero_point_term_to_add_eV": {"r²SCAN+rVV10": -0.05}}, {"quantity": "largest rise", "definition": "Each method's own largest rise from one state to a later one, between the reactants and the products, among the states that it calculated. In r²SCAN+rVV10 it's from the adsorbed complex to the saddle.", "eV": {"r²SCAN+rVV10": 1.82, "CCSD(T) on a cluster": 1.9, "HSE06-D3(BJ)": 1.75, "rev-vdW-DF2": 1.69, "RPBE": 2.06, "ωB97M-V": 1.78}, "agreement": "The slab's 4 methods with dispersion span 0.13 eV, or 7% of r²SCAN+rVV10's value.", "zero_point_term_to_add_eV": {"r²SCAN+rVV10": -0.05}}, {"quantity": "adsorption energy", "definition": "The energy of the adsorbed complex less that of the reactants apart. It's negative where the gas binds, before it reacts. Only places near the reacting sites were searched.", "eV": {"r²SCAN+rVV10": -0.28, "CCSD(T) on a cluster": -0.39, "HSE06-D3(BJ)": -0.48, "rev-vdW-DF2": -0.34, "RPBE": 0.2, "ωB97M-V": -0.39}, "agreement": "The slab's 4 methods with dispersion agree on the sign, and span 0.20 eV, or 71% of r²SCAN+rVV10's value. RPBE, without dispersion, has the opposite sign to r²SCAN+rVV10.", "zero_point_term_to_add_eV": {"r²SCAN+rVV10": 0.02}}, {"quantity": "reaction energy", "definition": "The energy of the products apart less that of the reactants apart. It's negative where the step releases energy. The surface after was relaxed from this path's end, and may not be in its lowest form.", "eV": {"r²SCAN+rVV10": -0.24, "CCSD(T) on a cluster": -0.3, "HSE06-D3(BJ)": -0.35, "rev-vdW-DF2": -0.27, "RPBE": -0.03, "ωB97M-V": -0.3}, "agreement": "The slab's 4 methods with dispersion agree on the sign, and span 0.11 eV, or 46% of r²SCAN+rVV10's value.", "zero_point_term_to_add_eV": {"r²SCAN+rVV10": 0.0}}, {"quantity": "reaction energy before anything leaves", "definition": "The energy of the path's end less that of the reactants apart.", "eV": {"r²SCAN+rVV10": -0.48, "CCSD(T) on a cluster": -0.63, "HSE06-D3(BJ)": -0.72, "rev-vdW-DF2": -0.54, "RPBE": 0.14, "ωB97M-V": -0.62}, "agreement": "The slab's 4 methods with dispersion agree on the sign, and span 0.24 eV, or 50% of r²SCAN+rVV10's value. RPBE, without dispersion, has the opposite sign to r²SCAN+rVV10.", "zero_point_term_to_add_eV": {"r²SCAN+rVV10": 0.02}}, {"quantity": "desorption energy of what leaves", "definition": "The energy of the products apart less that of the path's end. It includes the surface's relaxation afterwards, and no barrier to it was searched for.", "eV": {"r²SCAN+rVV10": 0.24, "CCSD(T) on a cluster": 0.32, "HSE06-D3(BJ)": 0.38, "rev-vdW-DF2": 0.26, "RPBE": -0.17, "ωB97M-V": 0.32}, "agreement": "The slab's 4 methods with dispersion agree on the sign, and span 0.14 eV, or 58% of r²SCAN+rVV10's value. RPBE, without dispersion, has the opposite sign to r²SCAN+rVV10.", "zero_point_term_to_add_eV": {"r²SCAN+rVV10": -0.03}}], "rate_constants": {"about": "log₁₀ of rates in s⁻¹ over one saddle at one site, by harmonic transition-state theory. Each takes its method's energies, and r²SCAN+rVV10's quantum vibrations of the atoms that the zero-point terms cover, with those under 50 cm⁻¹ raised to that. The spread is that of the methods with dispersion. It isn't the whole error, since tunnelling, other paths, anharmonic motion and the other atoms' entropy are left out. None is given where a barrier is too low for the theory, or from a molecule that the method binds by under 3kT. They haven't been checked against measurements, and aren't rates of growth or etching.", "tables": [{"of": "From the gas over the saddle. It's for a free site and an ideal gas at 1 Torr, and holds while adsorbed molecules mostly desorb again. None is given where they would mostly fill the site.", "rates": [{"celsius": 400, "log10_per_second": {"r²SCAN+rVV10": -10.3, "CCSD(T) on a cluster": -10.1, "HSE06-D3(BJ)": -8.3, "rev-vdW-DF2": -8.9, "RPBE": -14.2, "ωB97M-V": -9.1}, "spread_in_decades": 2.0}, {"celsius": 600, "log10_per_second": {"r²SCAN+rVV10": -7.5, "CCSD(T) on a cluster": -7.3, "HSE06-D3(BJ)": -6.0, "rev-vdW-DF2": -6.5, "RPBE": -10.5, "ωB97M-V": -6.6}, "spread_in_decades": 1.5}, {"celsius": 800, "log10_per_second": {"r²SCAN+rVV10": -5.7, "CCSD(T) on a cluster": -5.6, "HSE06-D3(BJ)": -4.5, "rev-vdW-DF2": -4.9, "RPBE": -8.2, "ωB97M-V": -5.0}, "spread_in_decades": 1.2}, {"celsius": 1000, "log10_per_second": {"r²SCAN+rVV10": -4.5, "CCSD(T) on a cluster": -4.3, "HSE06-D3(BJ)": -3.4, "rev-vdW-DF2": -3.7, "RPBE": -6.5, "ωB97M-V": -3.8}, "spread_in_decades": 1.1}]}, {"of": "From the adsorbed complex over the saddle. The molecule can desorb instead, so this doesn't rank gases by how readily they react.", "rates": [{"celsius": 400, "log10_per_second": {"r²SCAN+rVV10": -0.9, "CCSD(T) on a cluster": -1.4, "HSE06-D3(BJ)": -0.4, "rev-vdW-DF2": 0.1, "RPBE": null, "ωB97M-V": -0.6}, "spread_in_decades": 1.5}, {"celsius": 600, "log10_per_second": {"r²SCAN+rVV10": 2.1, "CCSD(T) on a cluster": 1.7, "HSE06-D3(BJ)": 2.6, "rev-vdW-DF2": 2.9, "RPBE": null, "ωB97M-V": 2.4}, "spread_in_decades": 1.2}, {"celsius": 800, "log10_per_second": {"r²SCAN+rVV10": null, "CCSD(T) on a cluster": 3.7, "HSE06-D3(BJ)": 4.4, "rev-vdW-DF2": 4.7, "RPBE": null, "ωB97M-V": 4.3}}, {"celsius": 1000, "log10_per_second": {"r²SCAN+rVV10": null, "CCSD(T) on a cluster": 5.1, "HSE06-D3(BJ)": 5.7, "rev-vdW-DF2": null, "RPBE": null, "ωB97M-V": 5.6}}]}, {"of": "Backwards from the path's end over the saddle. The molecule can desorb instead, so this doesn't rank gases by how readily they react.", "rates": [{"celsius": 400, "log10_per_second": {"r²SCAN+rVV10": -2.8, "CCSD(T) on a cluster": -3.6, "HSE06-D3(BJ)": -2.6, "rev-vdW-DF2": -1.8, "RPBE": null, "ωB97M-V": -2.7}, "spread_in_decades": 1.8}, {"celsius": 600, "log10_per_second": {"r²SCAN+rVV10": null, "CCSD(T) on a cluster": 0.0, "HSE06-D3(BJ)": 0.7, "rev-vdW-DF2": 1.3, "RPBE": null, "ωB97M-V": 0.7}}, {"celsius": 800, "log10_per_second": {"r²SCAN+rVV10": null, "CCSD(T) on a cluster": 2.2, "HSE06-D3(BJ)": 2.8, "rev-vdW-DF2": null, "RPBE": null, "ωB97M-V": 2.8}}, {"celsius": 1000, "log10_per_second": {"r²SCAN+rVV10": null, "CCSD(T) on a cluster": null, "HSE06-D3(BJ)": 4.3, "rev-vdW-DF2": null, "RPBE": null, "ωB97M-V": null}}]}]}, "notes": ["Where two minima follow each other on the path, the saddle between them wasn't located. They can differ in conformation or in bonding.", "HSE06-D3(BJ)'s values are less sure, since the program warned of the saddle (dispersion reference change)."], "states": {"about": "All of these are r²SCAN+rVV10's, unless a key names another method. An atom's number is its place in the cell, and a bonded neighbour is any atom within about 1.3 times the sum of the covalent radii, which at a saddle can be a mere contact. Energies count from the surface before the step, with any arriving gas far away. An imaginary wavenumber is from DFT's curvature along a direction that the optimiser's model gave, so its size is a lower limit. Stiff vibrations are the harmonic ones above 1300 cm⁻¹, of the atoms around the reacting bonds alone. Bader's charges are left out where their basins were doubtful, and on a slab with covalent bonds between like atoms, where their signs can mislead. Löwdin's are on another scale, and are too positive by the electrons that their orbitals miss, as their mean shows. A slab's gap and edges are those of the whole thin slab at its k-points, surface states and underside included, so they aren't the material's own. Those points omit Γ, so they can overstate even the slab's gap, and serve only to compare states. Where a molecule has no bound empty level, its LUMO is a state of its box. The dipole is the whole cell's, and is positive where its positive end is on top.", "in_order": [{"state": "the surface before the step", "is": "a minimum", "lengths_Å": {"Si5–H89": 1.5}, "stiff_vibrations_per_cm": [2144], "bonded_neighbours_Å": {"Si5": "H89 1.50, Si18 2.35, Si17 2.35, Si14 2.35", "H89": "Si5 1.50"}, "loewdin_charges_e": {"Si5": 0.15, "H89": -0.05, "mean of all atoms": 0.04}, "gap_eV": {"r²SCAN+rVV10": 1.26, "HSE06-D3(BJ)": 1.67}, "band_edges_from_the_vacuum_eV": {"r²SCAN+rVV10": {"highest_filled": -4.99, "lowest_empty": -3.74}, "HSE06-D3(BJ)": {"highest_filled": -5.22, "lowest_empty": -3.54}}, "dipole_e_Å": 0.0}, {"state": "the arriving gas", "is": "a molecule of Si₃H₈", "lengths_Å": {"H93–Si91": 3.19, "Si92–Si91": 2.34, "Si92–H93": 1.48}, "stiff_vibrations_per_cm": [2191, 2198, 2209, 2213, 2217, 2218, 2220, 2222], "bonded_neighbours_Å": {"Si91": "H101 1.49, H100 1.49, Si92 2.34, Si96 2.34", "Si92": "H93 1.48, H95 1.49, H94 1.49, Si91 2.34", "H93": "Si92 1.48"}, "loewdin_charges_e": {"Si91": 0.24, "Si92": 0.4, "H93": -0.06, "mean of all atoms": 0.05}, "homo_lumo_gap_eV": {"r²SCAN+rVV10": 6.35, "HSE06-D3(BJ)": 6.88}}, {"state": "the adsorbed complex", "is": "a minimum off the path, the lowest that was found with the gas whole, which may lie at another site", "energy_eV": -0.28, "lengths_Å": {"H93–Si91": 3.16, "Si92–Si91": 2.34, "Si92–H93": 1.49, "Si96–H90": 2.95, "Si92–H89": 2.97}, "bonded_neighbours_Å": {"H89": "Si5 1.49", "H90": "Si1 1.49", "Si91": "H101 1.49, H100 1.49, Si96 2.34, Si92 2.34", "Si92": "H94 1.49, H95 1.49, H93 1.49, Si91 2.34", "H93": "Si92 1.49", "Si96": "H99 1.48, H98 1.49, H97 1.49, Si91 2.34"}, "loewdin_charges_e": {"H89": -0.07, "H90": -0.07, "Si91": 0.23, "Si92": 0.39, "H93": -0.06, "Si96": 0.39, "mean of all atoms": 0.04}, "gap_eV": {"r²SCAN+rVV10": 1.26, "HSE06-D3(BJ)": 1.68}, "dipole_e_Å": -0.01}, {"state": "the path's start", "is": "a minimum", "energy_eV": -0.23, "lengths_Å": {"Si92–Si5": 4.49, "Si92–H89": 3.2, "H93–Si91": 3.2, "Si92–Si91": 2.34, "Si92–H93": 1.49, "Si5–H89": 1.49}}, {"state": "intermediate 1", "is": "a minimum", "energy_eV": 1.42, "lengths_Å": {"Si92–Si5": 4.84, "Si92–H89": 3.74, "H93–Si91": 1.98, "Si92–Si91": 2.51, "Si92–H93": 1.53, "Si5–H89": 1.5}}, {"state": "the saddle", "is": "a saddle", "energy_eV": 1.55, "lengths_Å": {"Si92–Si5": 2.84, "Si92–H89": 1.85, "H93–Si91": 1.53, "Si92–Si91": 3.25, "Si92–H93": 1.99, "Si5–H89": 1.55}, "angles_deg": {"Si91–Si92–Si5": 155, "H93–Si92–Si5": 165, "H89–Si5–Si92": 37, "Si91–Si92–H89": 139, "H93–Si92–H89": 158, "Si5–H89–Si92": 113, "Si92–Si91–H93": 26, "Si92–H93–Si91": 135}, "imaginary_wavenumber_per_cm": 32, "bonded_neighbours_Å": {"Si5": "H89 1.55, Si18 2.34, Si17 2.34, Si14 2.35, Si92 2.84", "H89": "Si5 1.55, Si92 1.85", "Si91": "H101 1.48, H100 1.49, H93 1.53, Si96 2.33", "Si92": "H94 1.52, H95 1.52, H89 1.85, Si5 2.84", "H93": "Si91 1.53"}, "loewdin_charges_e": {"Si5": 0.23, "H89": -0.02, "Si91": 0.45, "Si92": 0.06, "H93": -0.09, "mean of all atoms": 0.04}, "gap_eV": {"r²SCAN+rVV10": 1.26, "HSE06-D3(BJ)": 1.67}, "dipole_e_Å": 0.02}, {"state": "intermediate 2", "is": "a minimum", "energy_eV": -0.48, "lengths_Å": {"Si92–Si5": 2.34, "Si92–H89": 1.49, "H93–Si91": 1.49, "Si92–Si91": 4.88, "Si92–H93": 3.85, "Si5–H89": 3.19}, "bonded_neighbours_Å": {"Si5": "Si92 2.34, Si14 2.35, Si17 2.35, Si18 2.35", "H89": "Si92 1.49", "Si91": "H100 1.49, H93 1.49, H101 1.49, Si96 2.34", "Si92": "H95 1.49, H89 1.49, H94 1.49, Si5 2.34", "H93": "Si91 1.49"}, "loewdin_charges_e": {"Si5": 0.01, "H89": -0.06, "Si91": 0.38, "Si92": 0.4, "H93": -0.07, "mean of all atoms": 0.04}, "gap_eV": {"r²SCAN+rVV10": 1.26, "HSE06-D3(BJ)": 1.68}, "dipole_e_Å": -0.02}, {"state": "the path's end", "is": "a minimum", "energy_eV": -0.48, "lengths_Å": {"Si92–Si5": 2.34, "Si92–H89": 1.49, "H93–Si91": 1.49, "Si92–Si91": 4.18, "Si92–H93": 3.75, "Si5–H89": 3.16}, "bonded_neighbours_Å": {"Si5": "Si92 2.34, Si14 2.35, Si18 2.35, Si17 2.35", "H89": "Si92 1.49", "Si91": "H100 1.48, H93 1.49, H101 1.49, Si96 2.34", "Si92": "H94 1.49, H95 1.49, H89 1.49, Si5 2.34", "H93": "Si91 1.49"}, "loewdin_charges_e": {"Si5": 0.01, "H89": -0.08, "Si91": 0.39, "Si92": 0.4, "H93": -0.07, "mean of all atoms": 0.04}, "gap_eV": {"r²SCAN+rVV10": 1.26, "HSE06-D3(BJ)": 1.68}, "dipole_e_Å": -0.02}, {"state": "the surface after the step", "is": "a minimum", "lengths_Å": {"Si92–Si5": 2.34, "Si92–H89": 1.49, "Si5–H89": 3.17}, "stiff_vibrations_per_cm": [2202, 2213, 2214], "bonded_neighbours_Å": {"Si5": "Si92 2.34, Si18 2.35, Si14 2.35, Si17 2.35", "H89": "Si92 1.49", "Si92": "H94 1.49, H95 1.49, H89 1.49, Si5 2.34"}, "loewdin_charges_e": {"Si5": 0.01, "H89": -0.06, "Si92": 0.4, "mean of all atoms": 0.04}, "gap_eV": {"r²SCAN+rVV10": 1.26, "HSE06-D3(BJ)": 1.68}, "band_edges_from_the_vacuum_eV": {"r²SCAN+rVV10": {"highest_filled": -4.99, "lowest_empty": -3.73}, "HSE06-D3(BJ)": {"highest_filled": -5.23, "lowest_empty": -3.55}}, "dipole_e_Å": 0.0}, {"state": "the leaving gas", "is": "a molecule of Si₂H₆", "lengths_Å": {"H93–Si91": 1.48}, "stiff_vibrations_per_cm": [2208, 2215, 2216, 2217, 2225, 2226], "bonded_neighbours_Å": {"Si91": "H100 1.48, H93 1.48, H101 1.48, Si96 2.33", "H93": "Si91 1.48"}, "loewdin_charges_e": {"Si91": 0.4, "H93": -0.07, "mean of all atoms": 0.05}, "homo_lumo_gap_eV": {"r²SCAN+rVV10": 7.19, "HSE06-D3(BJ)": 7.47}}]}, "structures": {"about": "Positions in Å of the reacting groups and the atoms that hold them, with the vacuum along +z. The slab is periodic in its plane, so two bonded atoms may be printed a cell apart. The minima and saddles are r²SCAN+rVV10's.", "the path's start": "Si5 1.94 5.55 17.66; Si14 1.92 3.33 16.90; Si17 0.00 6.66 16.91; Si18 3.85 6.66 16.88; H89 1.97 5.56 19.15; Si91 -1.73 5.22 23.03; Si92 0.14 5.81 21.76; H93 1.21 6.43 22.60; H94 0.69 4.58 21.13; H95 -0.22 6.77 20.68; Si96 -3.14 3.88 21.74; H97 -4.16 3.19 22.57; H98 -3.84 4.69 20.71; H99 -2.31 2.85 21.06; H100 -1.27 4.43 24.20; H101 -2.44 6.43 23.53", "the saddle": "Si5 1.93 5.59 17.61; Si14 1.94 3.32 16.99; Si17 -0.02 6.67 16.87; Si18 3.87 6.67 16.89; H89 1.88 5.95 19.11; Si91 0.33 3.48 22.93; Si92 1.81 4.46 20.21; H93 1.36 3.36 21.81; H94 0.31 4.62 20.00; H95 1.95 5.64 21.15; Si96 -1.72 4.26 22.14; H97 -2.76 4.09 23.19; H98 -1.63 5.70 21.78; H99 -2.12 3.47 20.95; H100 0.22 2.10 23.46; H101 0.92 4.36 23.97", "the path's end": "Si5 1.92 5.54 17.67; Si14 1.93 3.33 16.89; Si17 0.00 6.66 16.90; Si18 3.85 6.65 16.90; H89 0.66 4.82 20.48; Si91 0.92 2.11 22.24; Si92 1.89 5.51 20.01; H93 1.28 3.33 23.01; H94 3.07 4.78 20.54; H95 1.90 6.90 20.55; Si96 -1.34 2.16 21.65; H97 -2.16 2.17 22.89; H98 -1.68 3.36 20.84; H99 -1.70 0.95 20.86; H100 1.81 2.04 21.05; H101 1.18 0.93 23.09"}, "notes_on_the_results": {"doubts": ["Intermediate 1 lies 1.64 eV above the path's start. No path up to it was converged, so a higher saddle may lie there."]}, "run_times": ["relaxations with the learned potential PET-MAD and D3(BJ) (90 atoms): 19 s on 8 vCPUs (AMD EPYC).", "search for the step's paths with the learned potential PET-MAD and D3(BJ) (101 atoms): 2,780 s on 16 vCPUs (AMD EPYC).", "r²SCAN+rVV10 relaxation in our DFT code, with the learned potential PET-MAD choosing the steps, 5 runs (90 to 101 atoms): 43 to 104 s each on 16 vCPUs (AMD EPYC).", "r²SCAN+rVV10 single point in our DFT code, with a search for lower electronic states, 10 runs (90 to 101 atoms): 71 to 299 s each on 16 vCPUs (AMD EPYC, Intel Xeon).", "r²SCAN+rVV10 relaxation of a molecule in our DFT code, with the learned potential PET-MAD choosing the steps, 2 runs (8 to 11 atoms): 22 to 30 s each on 8 vCPUs (AMD EPYC).", "r²SCAN+rVV10 single point of a molecule in our DFT code, with a search for lower electronic states, 2 runs (8 to 11 atoms): 31 to 41 s each on 8 vCPUs (AMD EPYC).", "r²SCAN+rVV10 search for saddles and their ends in our DFT code, with the learned potential PET-MAD choosing the steps (101 atoms): 2,842 s on 16 vCPUs (AMD EPYC).", "rev-vdW-DF2 single point of a molecule in our DFT code, with a search for lower electronic states, 2 runs (8 to 11 atoms): 13 to 26 s each on 8 vCPUs (AMD EPYC).", "RPBE single point of a molecule in our DFT code, with a search for lower electronic states, 2 runs (8 to 11 atoms): 8 to 14 s each on 8 vCPUs (AMD EPYC).", "HSE06-D3(BJ) single point of a molecule in our DFT code, with a search for lower electronic states, 2 runs (8 to 11 atoms): 25 to 28 s each on 8 vCPUs (AMD EPYC).", "ωB97M-V single point of a molecule in our DFT code, with a search for lower electronic states, 2 runs (8 to 11 atoms): 102 to 118 s each on 8 vCPUs (AMD EPYC, Intel Xeon).", "rev-vdW-DF2 single point in our DFT code, with a search for lower electronic states (90 atoms): 67 s on 16 vCPUs (AMD EPYC).", "RPBE single point in our DFT code, with a search for lower electronic states (90 atoms): 50 s on 16 vCPUs (AMD EPYC).", "HSE06-D3(BJ) single point in our DFT code, with a search for lower electronic states (90 atoms): 16 s on one H200.", "ωB97M-V single point in our DFT code, with a search for lower electronic states (90 atoms): 55 s on one H200.", "rev-vdW-DF2 single points on 5 structures in our DFT code, with a search for lower electronic states (101 atoms): 214 s on 16 vCPUs (AMD EPYC).", "RPBE single points on 5 structures in our DFT code, with a search for lower electronic states (101 atoms): 364 s on 16 vCPUs (Intel Xeon).", "HSE06-D3(BJ) single points on 5 structures in our DFT code, with a search for lower electronic states (101 atoms): 88 s on one H200.", "ωB97M-V single points on 5 structures in our DFT code, with a search for lower electronic states (101 atoms): 227 s on one H200.", "r²SCAN+rVV10 force constants by finite differences in our DFT code, 6 runs (90 to 101 atoms): 388 to 1,384 s each on 16 vCPUs (AMD EPYC, Intel Xeon).", "r²SCAN+rVV10 force constants by finite differences in our DFT code, 2 runs (8 to 11 atoms): 193 to 328 s each on 8 vCPUs (AMD EPYC).", "single points of a molecule or a capped cluster in HSE06-D3(BJ), ωB97M-V, r²SCAN+rVV10, in a triple-zeta basis, in our DFT code, 8 runs (8 to 25 atoms): 5 to 26 s each on 8 vCPUs (AMD EPYC).", "CCSD(T) of a molecule or a capped cluster in a triple-zeta basis, with MP2 in a quadruple-zeta one, in our DFT code, 4 runs (8 to 17 atoms): 10 to 105 s each on 8 vCPUs (AMD EPYC).", "CCSD(T) of a molecule or a capped cluster in a triple-zeta basis, with MP2 in a quadruple-zeta one, in our DFT code, 4 runs (25 atoms): 170 to 200 s each on 16 vCPUs (AMD EPYC)."]}